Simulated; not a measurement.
{"material": "amorphous Ge₂₈Se₃₈S₃₄", "family": "selector and phase-change alloys", "design": {"base": "Ge", "second": "Se", "second_percent": 38, "third": "S", "third_percent": 34, "fourth": null, "fourth_percent": 0}, "nominal_atomic_percent": {"Ge": 28.0, "S": 34.0, "Se": 38.0}, "method": "A learned potential (a NEP) cooled 6 melts of about 100 atoms (starting temperature 1200 K) at 0.7 K/ps, under 0.3 GPa, and another, PET-MAD, annealed them. r²SCAN+rVV10 then relaxed each glass's atoms and volume at 0 K. The melts were cooled under a load, which was chosen to bring six trial glasses near their measured densities. So fast a quench leaves more disorder than a real glass has, and the composition may really crystallise or unmix. VASP then calculated the cells in r²SCAN+rVV10 at one k-point, without spin. A cell counts as relaxed if no force is over 0.15 eV/Å. A learned potential proposes how the ions follow a strain or a field, and directions in which it slides are pinned. That can leave one cell's modulus a fifth too high. The moduli are Voigt's averages, an upper bound. Neighbours are counted within 0.4 Å of the sum of their covalent radii but not across four-membered rings, and their means are over the atoms. The mean bond length averages each kind of bond's median. The formation energy is from the elements' crystals and molecules, whose runs had their own cutoff and k-meshes, with no correction. The electrons' responses are plain r²SCAN's. The spectrum is of independent electrons on a finer mesh, with the empty bands raised by HSE06's shift. Tauc's line is fitted where α is 100,000 to 400,000 per cm. The index is at 1550 nm, from that spectrum alone. The index leaves out the defects' absorption, below the Tauc gap or under 0.25 eV in r²SCAN. A nearly gapless cell's index can be a fifth from the others'.", "check_against_measurements": {"summary": "Against measurements on chalcogenide films and glasses, this method's mean error, and its root-mean-square error in a change, were: density 3% low and 4% (32 cases, and 1 with no value); Young's modulus 14% low and 20% (32 cases); index 7% high and 11% (18 cases); dielectric constant κ 4% high and 24% (8 cases, and 2 with no value); Tauc gap 22% low and 29% (27 cases). Over amorphous materials of all sorts, they were 1% high and 2% for 50 bond lengths, and 1% high and 13% for 53 coordination numbers. Between like materials the Tauc gap did no better than predicting no change. There were too few cases to judge dielectric constant κ. No formation energy or thermal conductivity was compared.", "properties": {"density": {"bar": "met", "least_change_taken_as_resolved": "10%"}, "Young's modulus": {"bar": "missed, with an error in a change of 20%, against a bar of 13% and 44% for predicting no change", "least_change_taken_as_resolved": "22%"}, "refractive index": {"bar": "missed, with an error in a change of 11%, against a bar of 3.5% and 22% for predicting no change", "least_change_taken_as_resolved": "13%"}, "mean bond length": {"bar": "missed, with an error in a change of 2.7% among films, against a bar of 2% and 22% for predicting no change", "least_change_taken_as_resolved": "4%"}, "mean coordination number": {"bar": "missed, with an error in a change of 13% (15% among films), against a bar of 10% and 69% for predicting no change", "least_change_taken_as_resolved": "17%"}}, "failed": {"Tauc gap, between like materials": "an error in a change of 29%, against a bar of 9% and 24% for predicting no change"}}, "remarks": ["Tauc's line is fitted to the cells' mean r²SCAN spectrum of independent electrons, raised by that much, where α is 100,000 to 400,000 cm⁻¹."], "density_g_per_cm3": {"mean": 3.372, "standard_error": 0.029, "cells": 6}, "youngs_modulus_gpa": {"mean": 13.429, "standard_error": 0.987, "cells": 6}, "refractive_index": {"mean": 2.222, "standard_error": 0.024, "cells": 4}, "static_dielectric_constant": {"mean": 6.666, "standard_error": 0.26, "cells": 4}, "tauc_gap_ev": {"mean": 1.875, "standard_error": 0.109, "cells": 4}, "mean_coordination": {"mean": 2.557, "standard_error": 0.003, "cells": 6}, "mean_bond_length_angstrom": {"mean": 2.299, "standard_error": 0.001, "cells": 6}, "formation_energy_ev_per_atom": {"mean": -0.197, "standard_error": 0.006, "cells": 6}, "reuss_lower_bound_on_youngs_modulus_gpa": 10.607, "neighbours": {"Ge": {"S": {"number": 2.048, "median_distance_angstrom": 2.239}, "Se": {"number": 1.935, "median_distance_angstrom": 2.375}}, "S": {"Ge": {"number": 1.686, "median_distance_angstrom": 2.239}, "S": {"number": 0.098, "median_distance_angstrom": 2.05}, "Se": {"number": 0.216, "median_distance_angstrom": 2.204}}, "Se": {"Ge": {"number": 1.425, "median_distance_angstrom": 2.375}, "S": {"number": 0.193, "median_distance_angstrom": 2.204}, "Se": {"number": 0.386, "median_distance_angstrom": 2.352}}}, "spectrum": {"note": "Near and below the gap it includes the defect states that so fast a quench leaves.", "photon_energy_ev": [0.9, 1.4, 1.9, 2.4, 2.9, 3.4, 3.9, 4.4, 4.9], "epsilon_2": [0.0, 0.003, 0.136, 0.417, 1.438, 2.954, 3.907, 4.205, 4.284]}, "notes_on_the_results": {"remarks": ["HSE06's highest filled and lowest empty levels at Γ, which may be a defect's, lie 2.39, 1.83, 2.28, 1.03 eV apart in the cells. It puts the six levels on each side of the gap 0.67 eV further apart, on average, than r²SCAN does.", "The cells' own indices are 2.161, 2.214, 2.234, 2.277, and those cells' mean density is 3.390 g/cm³."]}, "run_times": ["melt and quench on a learned NEP in LAMMPS, and an anneal on PET-MAD-S 1.6, 6 runs (100 atoms): 1,090 to 1,375 s each on 4 vCPUs (AMD EPYC).", "r²SCAN+rVV10 relaxation in VASP, 6 runs (100 atoms): 460 to 8,746 s each on 16 vCPUs (AMD EPYC, Intel Xeon).", "r²SCAN response to a field in VASP, 4 runs (100 atoms): 1,530 to 2,996 s each on 16 vCPUs (AMD EPYC, Intel Xeon).", "r²SCAN+rVV10 force constants in VASP, 4 runs (100 atoms): 611 to 1,040 s each on 16 vCPUs (AMD EPYC, Intel Xeon).", "r²SCAN+rVV10 elastic constants in VASP, 6 runs (100 atoms): 942 to 2,350 s each on 16 vCPUs (AMD EPYC, Intel Xeon).", "HSE06 levels in VASP, 4 runs (100 atoms): 159 to 281 s each on 16 vCPUs (AMD EPYC, Intel Xeon).", "r²SCAN optical spectrum in VASP, 4 runs (100 atoms): 774 to 1,112 s each on 16 vCPUs (AMD EPYC)."]}